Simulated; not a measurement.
{"formula": "KSrCoH6", "space_group": "F-43m", "property": "point defect", "of": {"defect": "K vacancy"}, "method": {"name": "r²SCAN supercell at one k-point, searched from several starting structures in PBEsol, corrected for its size, and set against HSE06's band edges", "program": "VASP 6.6.1, with our DFT code for the band edges and the permittivity, and pydefect 0.10.1 for the correction"}, "notes": ["Charges from +1 to −1 were calculated, in a supercell of 72 atoms whose images lie 10.7 Å apart. There, at one mean-value k-point, away from Γ, VASP relaxed five defect structures with PBEsol, and then, with r²SCAN, the best at each charge that the defect held. A relaxation stops, often at its first step in the second functional, once it is predicted to gain under 4 meV more in the first or 8 meV in the second, and that gain is counted. One that runs out of steps may have up to 50 meV left. The size correction (after Kumagai and Oba) uses a static permittivity of 7.7.", "The remaining notes are on the crystal's structure and ground state.", "The gap in r²SCAN is typically 20 to 30% too narrow, by our tests."], "caution": "Some of these results are doubtful; see the notes after them.", "structure": {"cell": {"a": 7.536}, "sites": [["K", "4a", 0, 0, 0], ["Sr", "4b", 0.5, 0.5, 0.5], ["Co", "4c", 0.25, 0.25, 0.25], ["H", "24g", 0.0448, 0.25, 0.25]], "relaxed_in": "r²SCAN", "starting_structure": "a calculated one, made by putting other elements into a structure from the Materials Project or the Crystallography Open Database and relaxing it with the learned potential PET-OMat"}, "values": {"stable_charges": null, "transition_levels": null, "formation_energy_with_fermi_level_at_valence_band_top_eV": null, "formation_energy_with_fermi_level_in_mid_gap_eV": null}, "ground_state": {"method": "r²SCAN", "program": "our DFT code", "energy_above_hull_meV_per_atom": 0, "magnetic_order": "none"}, "notes_on_the_results": {"notes": ["The band edges are HSE06's, by our DFT code, 4.4 eV apart. Aligned by the mean electrostatic potential, HSE06's valence-band top lies 1.50 eV below r²SCAN's, and its conduction-band bottom 0.50 eV above r²SCAN's, whose gap is 2.37 eV with the supercell's settings. Unless it is said below, a deep level stays put while those edges move, so its depth changes by that edge's shift.", "The defect's levels aren't settled, since at a charge of +1 a run didn't finish or didn't settle.", "The study goes on without counting those runs of the defect, so none of the numbers below is settled. That leaves no calculated state at a charge of +1, though one there may be stable. It may lie far lower, so any formation energy below may be far too high, and any charge beyond those that were calculated is a guess. As the Fermi level rises through the gap, the defect's charge goes from 0 to −1. (0/−1) lies 1.71 eV above the valence-band top and 2.66 eV below the conduction-band bottom. A missing state could only deepen the acceptor level.", "At a charge of −1, its 12 nearest H (at first 2.69 Å away) move by under 0.05 Å on average, and its 4 nearest Co (at first 3.26 Å away) move by under 0.05 Å on average. At a charge of 0, with one unpaired electron and 93% of the atoms' spin on eight Co, its 12 nearest H (at first 2.69 Å away) move by under 0.05 Å on average, and its 4 nearest Co (at first 3.26 Å away) move by under 0.05 Å on average.", "Formation energy, not settled: 2.86 eV with the Fermi level in mid-gap (3.33 eV at the valence-band top and 0.67 eV at the conduction-band bottom), with a chemical potential, counted from the element at 0 K, of −0.05 eV for K, in equilibrium with elemental Co, solid KH from the Materials Project and solid Sr₂CoH₆ (structure by analogy). By these energies the crystal can't form from H₂ at 1000 K and 1 bar (−0.71 eV for H), so the growth that needs the least of that gas is taken, whether or not it is the best.", "At a charge of 0 the defect can capture an electron from the conduction-band bottom, which frees 2.66 eV. Its luminescence isn't settled, since its levels aren't, so these numbers are only for information. The atoms then move, by 0.5 amu^½ Å in mass-weighted distance, and give 0.28 eV to phonons, so the emission peaks at 2.38 eV. Of that relaxation, 0.27 eV is the correction for the cell's size, mostly for the ions' polarisation beyond it. The motion and its forces are only those within the cell. They relax too little within the cell for the phonons' energy to be told from noise, but by a classical estimate the band is 0.28 eV wide at half its height at 300 K. As it came, that energy is 118 meV, for a Huang–Rhys factor of 2.4, which is only for information. The two states' parabolas cross 5.1 eV up, which is the classical barrier to capture without light. Any error in HSE06's gap passes into these energies.", "At a charge of +1 at least one starting structure didn't settle, or rearranged the whole cell, and is left out."], "on_the_method": {"known_error": "This sort of defect wasn't checked systematically, but donors' levels deeper than 0.1 eV were 0.4 eV from measured ones on average, and anion vacancies' 0.6 eV; formation energies were 0.5 eV off for Schottky and Frenkel pairs, nearly all in halides, and a like calculation of neutral oxygen vacancies was 0.8 eV off."}}, "run_times": {"this_property": ["Our DFT code, r²SCAN single point (9 atoms, 5×5×5 k-mesh): 6 s on 4 vCPUs (Intel Xeon).", "Our DFT code, HSE06 single point with band energies (9 atoms, 5×5×5 k-mesh, bands at 2 k-points): 15 s on 16 vCPUs (Intel Xeon).", "Our DFT code, r²SCAN single point with band energies (9 atoms, 6×6×6 k-mesh, bands at 4 k-points): 9 s on 4 vCPUs (Intel Xeon).", "Our DFT code, r²SCAN DFPT Γ-point phonons, permittivity and Born charges with their ground state (9 atoms, 5×5×5 k-mesh, further k-points of its own for the field's response): 47 s on 4 vCPUs (Intel Xeon).", "pydefect, finite-size charge corrections, 11 runs: 2 to 3 s each on 4 vCPUs (AMD EPYC), summing to 25 s.", "Its runs, timed or not, include those on the perfect crystal, and any on an element, but not those behind its hull of competing phases."]}}